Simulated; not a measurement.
{"formula": "Sr2ZnSn2OS6", "space_group": "P-42_1m", "property": "relaxed structure and ground state", "method": {"name": "optB86b-vdW", "program": "VASP 6.6.1", "in_general": "The crystal is relaxed with density functional theory in VASP, a plane-wave PAW code, using optB86b-vdW, a nonlocal van der Waals functional, with spin. DFT starts from a learned potential's guess (PET-MAD or PET-OMat) where that lies near the starting structure, and from the starting structure too where the guess goes far. A few collinear magnetic orders are tried wherever a moment survives, and the relaxation keeps the starting symmetry unless such an order lowers it. All this is at 0 K, for perfectly ordered crystals, without zero-point energy, spin–orbit coupling or a Hubbard U. VASP gives the energies, forces and stresses, and our own optimiser moves the atoms and the cell, with the stress corrected for the finite cutoff."}, "values": {"volume_Å3_per_atom": 24.64, "density_g_per_cm3": 3.85, "formation_energy_eV_per_atom": -1.299, "band_gap_eV": 1.85, "least_direct_gap_eV": 1.88, "magnetic_order": "none"}, "structure": {"cell": {"a": 9.668, "c": 6.327}, "sites": [["Sr", "4e", 0.1556, 0.6556, 0.4903], ["Zn", "2a", 0, 0, 0], ["Sn", "4e", 0.3657, 0.8657, 0.9296], ["O", "2c", 0, 0.5, 0.2168], ["S", "4e", 0.3655, 0.8655, 0.3009], ["S", "8f", 0.0635, 0.1614, 0.2555]], "relaxed_in": "optB86b-vdW", "starting_structure": "a measured one from the Crystallography Open Database", "before_relaxation": {"space_group": "P-42_1m", "cell": {"a": 9.664, "c": 6.33}, "sites": [["Sr", "4e", 0.1571, 0.6571, 0.4916], ["Zn", "2a", 0, 0, 0], ["Sn", "4e", 0.3664, 0.8664, 0.9294], ["O", "2c", 0, 0.5, 0.2106], ["S", "4e", 0.366, 0.866, 0.296], ["S", "8f", 0.0637, 0.1642, 0.2521]]}}, "measured": ["The calculation began from the structure of COD 1566786 (Cheng et al., Chemical Science, 2022, doi:10.1039/D2SC00099G)."], "notes_on_the_results": {"notes": ["Relaxed Sr₂ZnSn₂OS₆: space group P-42_1m, 24 atoms in the primitive cell, 24.64 Å³ per atom, 3.85 g/cm³", "Neighbours: Sr has 1 O at 2.74 Å and 7 S (3 at 3.11, 2 at 3.13 and 2 at 3.16 Å). Zn has 4 S at 2.33 Å [ZnS₄ tetrahedron, angles 92 to 119°]. Sn has 1 O at 2.06 Å and 3 S (1 at 2.35 and 2 at 2.40 Å) [SnOS₃ tetrahedron, angles 97 to 119°]. O has 2 Sn at 2.06 Å (126° apart) and 2 Sr at 2.74 Å. S1 has 1 Sn at 2.35 Å and 3 Sr at 3.11 Å. S2 has 1 Zn at 2.33 Å, 1 Sn at 2.40 Å (Zn–S–Sn 107°) and 2 Sr at 3.13 and 3.16 Å. The shortest Sn–Sn distance is 3.67 Å, Zn–Sn 3.79 Å and Sr–Sn 3.87 Å.", "Formation energy: −1.299 eV per atom, from fcc Sr (space group Fm-3m), hcp Zn (space group P6_3/mmc), white Sn (space group I4_1/amd; optB86b-vdW puts this form 23 meV per atom lower than grey Sn), O₂ molecules and orthorhombic S₈ (space group Fddd).", "Magnetism: no moments survive from a start with parallel spins.", "Band gap (optB86b-vdW): 1.85 eV, indirect, from M to Γ. The least direct gap is 1.88 eV, at Γ."]}, "run_times": {"this_calculation": ["The learned potential PET-MAD, first guess at the structure, which DFT may not use (24 atoms): 14 s on 4 vCPUs (AMD EPYC).", "VASP, optB86b-vdW single point, 2 runs (24 atoms): 2.0 min (45 k-points) and 4.9 min (8 k-points, spin-polarised, light settings) on 32 vCPUs (AMD EPYC).", "The learned potential PET-OMat, finite-difference Hessian to precondition DFT's relaxation (24 atoms): 10 s on 4 vCPUs (AMD EPYC).", "VASP, optB86b-vdW relaxation (24 atoms, 8 k-points, 3 steps): 4.1 min on 32 vCPUs (AMD EPYC).", "VASP, optB86b-vdW single point with band energies (24 atoms, 16 k-points, bands at 50 k-points): 8.2 min on 32 vCPUs (AMD EPYC).", "Together these used 10 vCPU-hours."]}}